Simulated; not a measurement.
{"formula": "ZnVP2O7", "space_group": "P-1", "property": "relaxed structure and formation energy", "method": {"name": "r²SCAN+U (U = 1 eV on V)", "program": "dft", "known_error": "On oxides and halides with a U in our tests, it missed measured formation enthalpies by 0.03 eV per atom and volumes by 1% on average. Its competing phases and elements may have used any of our builds. Put on one zero, their energies agreed within 0.13 meV per atom in nine of ten, but about one magnetic run in fifty ended in another state."}, "notes": ["A learned potential took the relaxation's first steps, and DFT finished it. No distortion of lower symmetry was looked for, except any that an order of spins or orbitals brings, so the crystal may be unstable against one.", "The hull is built from a list of measured and predicted phases of these elements, in the same method. Most of those were relaxed by a learned potential and then loosely by DFT, which in a few left the potential's cell as it was.", "The energies of the metals with a U, and of O₂, F₂ and Cl₂, each have a shift that is fitted to measured formation enthalpies.", "A label such as P1 counts that element's sites, in the structure's order.", "The formation energy is relative to hcp Zn, V's fitted energy, black P (measured enthalpies usually start from red P or else from white P, which lies higher) and O₂'s fitted energy.", "In our tests on oxides, the gap in r²SCAN with a U missed measured ones by 0.5 eV on average, and was about as often too wide as too narrow.", "r²SCAN+U can choose the wrong magnetic order, or give one to a crystal that really has none."], "structure": {"cell": {"a": 5.581, "b": 6.454, "c": 7.316, "alpha": 81.7, "beta": 87.41, "gamma": 71.12}, "sites": [["Zn", "2i", 0.2471, 0.152, 0.207], ["V", "2i", 0.3372, 0.6629, 0.6507], ["P", "2i", 0.1823, 0.684, 0.0935], ["P", "2i", 0.2327, 0.1977, 0.6208], ["O", "2i", 0.0543, 0.2078, 0.4655], ["O", "2i", 0.0813, 0.2798, 0.7982], ["O", "2i", 0.1014, 0.6936, 0.8941], ["O", "2i", 0.2894, 0.8625, 0.1209], ["O", "2i", 0.3456, 0.449, 0.1685], ["O", "2i", 0.3895, 0.3507, 0.5706], ["O", "2i", 0.3998, 0.9604, 0.6831]], "relaxed_in": "r²SCAN+U (U = 1 eV on V)", "before_relaxation": {"source": "a calculated one from the Alexandria database", "space_group": "P-1", "cell": {"a": 5.68, "b": 6.54, "c": 7.417, "alpha": 81.74, "beta": 87.48, "gamma": 71}, "sites": [["Zn", "2i", 0.2467, 0.1499, 0.2085], ["V", "2i", 0.3365, 0.6634, 0.653], ["P", "2i", 0.1801, 0.6829, 0.0964], ["P", "2i", 0.2323, 0.1994, 0.6195], ["O", "2i", 0.0562, 0.2069, 0.4649], ["O", "2i", 0.0802, 0.284, 0.7945], ["O", "2i", 0.0996, 0.6956, 0.8974], ["O", "2i", 0.2865, 0.859, 0.1263], ["O", "2i", 0.344, 0.4482, 0.1679], ["O", "2i", 0.3873, 0.3516, 0.5692], ["O", "2i", 0.3977, 0.963, 0.6835]]}}, "values": {"formation_energy_eV_per_atom": -2.372, "energy_above_hull_meV_per_atom": 20, "band_gap_eV": 2.16, "gap_is_direct": false, "least_direct_gap_eV": 2.17, "density_g_per_cm3": 3.91, "volume_Å3_per_atom": 11.21, "magnetic_order": "antiferromagnetic", "kind_of_order_is_decided_in_this_method": true, "net_moment_μB_per_formula_unit": 0.0, "dimensions_of_bonding": 3, "is_polar": false, "nearest_neighbours_Å": {"P–O": 1.5, "Zn–O": 2.0, "V–O": 2.11}, "neighbours": {"Zn": "5 O at 2.00 to 2.15 Å", "V": "6 O at 2.11 to 2.23 Å [VO₆ octahedron, angles 77 to 110°]", "P1 and P2": "4 O at 1.50 to 1.60 Å", "O1, O3, O5 and O7": "1 P at 1.53 Å, 1 Zn at 2.00 to 2.15 Å and 1 V at 2.11 to 2.23 Å", "O2": "2 P at 1.58 and 1.60 Å (145° apart)", "O4": "1 P at 1.50 Å and 1 Zn at 2.00 Å (P–O–Zn 150°)", "O6": "1 P at 1.52 Å and 2 V at 2.11 and 2.16 Å"}, "shortest_distances_of_other_pairs_Å": {"Zn–V": 3.2, "V–V": 3.33}, "lowest_mixture_of_other_formulas": [{"formula": "VPO4", "space_group": "Cmcm", "share_of_atoms": 0.364, "formation_energy_eV_per_atom": -2.574, "structure_is_from": "the Materials Project"}, {"formula": "Zn2P2O7", "space_group": "Pbcm", "share_of_atoms": 0.333, "formation_energy_eV_per_atom": -2.282, "structure_is_from": "the Materials Project"}, {"formula": "Zn3V4(PO4)6", "space_group": "P-1", "share_of_atoms": 0.28, "formation_energy_eV_per_atom": -2.454, "structure_is_from": "the Materials Project"}, {"formula": "ZnP2", "space_group": "P4_12_12", "share_of_atoms": 0.023, "formation_energy_eV_per_atom": -0.331, "structure_is_from": "the Materials Project"}], "energy_above_that_mixture_meV_per_atom": 20}, "notes_on_the_results": {"notes": ["Through its 5 O, Zn shares edges with 2 V, and corners with 5 P. Through its 6 O, V shares edges with 2 Zn and 1 V, and corners with 6 P. Through its 4 O, P1 shares corners with 3 Zn, 2 V and 1 P (P–O–P 145°). Through its 4 O, P2 shares corners with 2 Zn, 4 V and 1 P (P–O–P 145°).", "Another structure of this formula, one from the Materials Project in space group P2_1/c, lies 6 meV per atom below the crystal. That structure has a formation energy of −2.378 eV per atom and 11.2 Å³ per atom, and is listed with 44 atoms in its primitive cell. On its own mesh of k-points, that structure's gap is 2.4 eV in r²SCAN+U (a full calculation may find another magnetic order, and a gap that differs by about 1 eV).", "The Zn₂P₂O₇ in the mixture lies 3 meV per atom below a measured form, which is in space group C2/c (COD 2310787).", "Occupations of the d shells' natural orbitals, out of 1 for each spin, with U = 1 eV on V: V, majority 0.99 × 3, 0.13, 0.12 and minority 0.11, 0.10, 0.03 × 3.", "The band gap is indirect, from a point near k = (0.21, 0.26, 0.28) to Γ. The least direct gap lies at Γ. Here k is in the reciprocal axes of the conventional cell."]}, "run_times": {"relaxation_and_ground_state": ["The learned potential PET-OMat, first guess at the structure, which DFT may not use (22 atoms): 13 s on 4 vCPUs (AMD EPYC).", "r²SCAN+U single point, 22 runs (spin-polarised): from 6 s (22 atoms, 48 k-points, light settings) to 88 s (22 atoms, 168 k-points) on 16 vCPUs, summing to 5.7 min.", "r²SCAN+U single point (22 atoms, 48 k-points, light settings): 33 s on 4 vCPUs (Intel Xeon).", "r²SCAN+U relaxation, 2 runs (22 atoms, spin-polarised, 6 steps): 19 s (48 k-points) and 2.0 min (168 k-points) on 16 vCPUs.", "r²SCAN+U single point with band energies, 2 runs (22 atoms, 168 k-points, spin-polarised): 34 s (bands at 22 k-points) and 92 s (bands at 155 k-points) on 16 vCPUs.", "Together these used 2.8 vCPU-hours."]}}